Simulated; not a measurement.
{"formula": "Cs2La2Ti3O10", "space_group": "Fmm2", "property": "electric field gradients and quadrupole couplings", "method": {"name": "r²SCAN", "program": "dft", "known_error": "In our tests on 74 crystals, 83 quadrupole couplings of various elements lay typically 10% from the measured ones, and within 25% four times in five, though small ones can be far off."}, "notes": ["The gradients are for atoms at rest. Vzz is the tensor's principal value of largest size. A coupling is the size of eQVzz/h, for the isotope's tabulated quadrupole moment Q (Stone, IAEA, INDC(NDS)-0833, 2021). A site's number counts its element's sites in the structure's order.", "The remaining notes are on the crystal's structure and ground state.", "The gap in r²SCAN is typically 20 to 30% too narrow, by our tests."], "caution": "Some of these results are doubtful; see the notes after them.", "values": {"sites": {"Cs": {"Vzz_1e21_V_per_m2": 11.7, "asymmetry": 0.0, "isotope": "133Cs", "quadrupole_coupling_size_MHz": 0.969, "highest_NQR_line_MHz": 0.208}, "La": {"Vzz_1e21_V_per_m2": 2.04, "asymmetry": 0.26, "Vzz_axis": "at 37° to its shortest bond (to O)", "isotope": "139La", "quadrupole_coupling_size_MHz": 10.1, "highest_NQR_line_MHz": 2.16}, "Ti1": {"Vzz_1e21_V_per_m2": -4.67, "asymmetry": 0.04, "isotope": "49Ti", "quadrupole_coupling_size_MHz": 27.9, "highest_NQR_line_MHz": 5.98}, "Ti2": {"Vzz_1e21_V_per_m2": -3.51, "asymmetry": 0.0, "isotope": "49Ti", "quadrupole_coupling_size_MHz": 21.0, "highest_NQR_line_MHz": 4.49}, "O1": {"Vzz_1e21_V_per_m2": -0.86, "asymmetry": 0.01, "isotope": "17O", "quadrupole_coupling_size_MHz": 0.535, "highest_NQR_line_MHz": 0.161}, "O2": {"Vzz_1e21_V_per_m2": -1.07, "asymmetry": 0.0, "isotope": "17O", "quadrupole_coupling_size_MHz": 0.661, "highest_NQR_line_MHz": 0.198}, "O3": {"Vzz_1e21_V_per_m2": -0.93, "asymmetry": 0.24, "isotope": "17O", "quadrupole_coupling_size_MHz": 0.575, "highest_NQR_line_MHz": 0.17}, "O4": {"Vzz_1e21_V_per_m2": 2.13, "asymmetry": 0.93, "isotope": "17O", "quadrupole_coupling_size_MHz": 1.32, "highest_NQR_line_MHz": 0.353}}}, "structure": {"cell": {"a": 5.544, "b": 32.296, "c": 5.546}, "sites": [["Cs", "8c", 0, 0.2044, 0], ["La", "8c", 0, 0.0656, 0.005], ["Ti", "4a", 0, 0, 0.5032], ["Ti", "8c", 0, 0.1275, 0.5011], ["O", "8c", 0, 0.0589, 0.4941], ["O", "8c", 0, 0.1815, 0.4997], ["O", "8d", 0.2479, 0, 0.2423], ["O", "16e", 0.2495, 0.1159, 0.7496]], "relaxed_in": "r²SCAN", "starting_structure": "a guess, made by putting other elements into another crystal's structure, and relaxing or resizing it with learned potentials"}, "ground_state": {"method": "r²SCAN", "program": "dft", "energy_above_hull_meV_per_atom": 3, "magnetic_order": "none"}, "notes_on_the_results": {"notes": ["Where the asymmetry is near 1, Vzz's sign and axis say little.", "The remaining notes are on the crystal's structure and ground state.", "The crystal's structure is within 0.1 Å of space group I4/mmm."]}, "run_times": {"this_property": ["r²SCAN single point with electric field gradients (17 atoms, 200 k-points): 64 s on 4 vCPUs (Intel Xeon)."]}}